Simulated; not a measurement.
{"formula": "Fe4O4(AsO4)3", "space_group": "P-43m", "property": "band gap", "method": {"name": "HSE06, without phonons or spin–orbit coupling", "program": "dft", "known_error": "In our tests on 44 magnetic insulators of 3d metals, HSE06 missed the measured gap, mostly an edge of absorption, by 0.7 eV on average, and was usually too wide."}, "notes": ["Whether the gap is direct is judged in the zone of the magnetic cell, which is twice as large as the crystal's primitive cell and folds its bands.", "The remaining notes are on the crystal's structure and ground state.", "r²SCAN+U can choose the wrong magnetic order, or give one to a crystal that really has none."], "values": {"band_gap_eV": 1.58, "gap_type": "direct", "least_direct_gap_eV": 1.58, "sizes_of_the_largest_moments_within_atomic_spheres_μB": {"Fe": 3.4, "O": 0.23}}, "structure": {"cell": {"a": 7.781}, "sites": [["Fe", "4e", 0.3634, 0.3634, 0.3634], ["As", "3c", 0, 0.5, 0.5], ["O", "4e", 0.6137, 0.6137, 0.6137], ["O", "12i", 0.3736, 0.3736, 0.1232]], "relaxed_in": "r²SCAN+U (U = 2.5 eV on Fe)", "starting_structure": "a calculated one from the Alexandria database"}, "ground_state": {"method": "r²SCAN+U", "program": "dft", "energy_above_hull_meV_per_atom": 208, "band_gap_eV": 0.78, "magnetic_order": "antiferromagnetic"}, "run_times": {"this_property": ["HSE06 single point with band energies (46 atoms, 2×2×2 k-mesh, bands at 1 k-point, spin-polarised): 44 s on 32 vCPUs (AMD EPYC)."]}}